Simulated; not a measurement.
{"formula": "Cr3MnAs4", "space_group": "P2/m", "property": "plasma frequency and Fermi velocity", "method": {"name": "r²SCAN", "program": "The DFT code and BoltzTraP2 26.3.1", "known_error": "In our tests on 28 metals, its plasma frequencies missed the measured ones by 13% in the median and were mostly too high, most of all in the magnets Fe and FeSn, at 1.7 and 2.6 times the measured."}, "notes": ["BoltzTraP2 interpolated the bands from 1055 irreducible k-points. The sums over the Fermi surface are at 300 K, without spin–orbit coupling. The plasma frequency is Drude's, unscreened. All electrons are taken to have one mean free path λ, which isn't calculated. Correlations that make electrons heavier are left out.", "These are the figures of the magnetic order that is given, and can change much with that order.", "The remaining notes are on the crystal's structure and ground state.", "r²SCAN puts the magnetic metals Cr, Fe and Co too low in energy beside many of their compounds, so one that has been made can seem unstable, most of all where that element is among its competing phases.", "r²SCAN can give a metal moments that are too large, or that the real one lacks, and can choose the wrong order.", "r²SCAN's large moments on Cr made several metals' volumes over 5% too large in our tests."], "structure": {"cell": {"a": 5.948, "b": 3.652, "c": 6.329, "beta": 90.09}, "sites": [["Cr", "1a", 0, 0, 0], ["Cr", "1d", 0.5, 0, 0], ["Cr", "1f", 0, 0.5, 0.5], ["Mn", "1h", 0.5, 0.5, 0.5], ["As", "2m", 0.249, 0, 0.3322], ["As", "2n", 0.2483, 0.5, 0.8346]], "relaxed_in": "r²SCAN", "starting_structure": "a calculated one from the Open Quantum Materials Database"}, "values": {"plasma_frequency_eV": 3.13, "rms_fermi_velocity_1e5_m_per_s": 5.17, "resistivity_times_mean_free_path_1e-16_ohm_m2": 27.7, "lowest_plasma_frequency_eV": 2.9, "highest_plasma_frequency_eV": 3.47, "resistivity_times_mean_free_path_along_best_axis_1e-16_ohm_m2": 23.5, "resistivity_times_mean_free_path_along_worst_axis_1e-16_ohm_m2": 31.4, "spin_polarisation_of_current_percent": 77}, "ground_state": {"method": "r²SCAN", "program": "dft", "energy_above_hull_meV_per_atom": 2, "magnetic_order": "ferromagnetic"}, "notes_on_the_results": {"notes": ["The plasma frequency is 3.47 eV at 21° from the normal to the bc plane, 3.00 along b and 2.90 at 21° from c, with a root mean square of 3.13.", "The resistivity times λ is 23.5 × 10⁻¹⁶ Ω m² at 20° from the normal to the bc plane, 29.6 along b and 31.4 at 20° from c, with a harmonic mean of 27.7.", "The mean plasma frequency is 2.95 eV for the majority spin and 1.05 eV for the minority spin, which add in squares. In these sums the two spins have 0.21 and 0.04 states per eV and atom, with root-mean-square velocities of 5.27 and 4.52 × 10⁵ m/s. With one relaxation time, the current's spin polarisation is 77%, in favour of the majority spin.", "The remaining notes are on the crystal's structure and ground state.", "The crystal's relaxation began in space group Pm with 8 atoms in the primitive cell, and ended within 0.03 Å of the higher symmetry of space group P2/m."]}, "run_times": {"this_property": ["r²SCAN single point with band energies, 6 runs (8 atoms, 660 k-points, spin-polarised): from 45 s (bands at 399 k-points) to 50 s (bands at 320 k-points) on 16 vCPUs (AMD EPYC), summing to 4.8 min.", "BoltzTraP2, band interpolation and Boltzmann transport, 3 runs (8 atoms, 12 bands): from 6 s (154 irreducible k-points) to 13 s (1,055 irreducible k-points) on 4 vCPUs (AMD EPYC), summing to 26 s.", "Together these used 78 vCPU-minutes."]}}